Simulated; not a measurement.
{"formula": "Rb3OF", "space_group": "C2/c", "property": "orbital make-up of the electronic states", "method": {"name": "r²SCAN+rVV10, with Löwdin's projections of the states", "program": "our DFT code", "known_error": "In our tests on 61 crystals, our DFT code and VASP agreed within 0.05 eV on a centre and 1 point on a share nine times in ten, but another choice of orbitals often changes a share by 10 to 60% of itself, and typically moves a centre by 0.1 eV, or by 0.3 for an early metal's d and 0.7 for a metal's p."}, "notes": ["Our DFT code projects the states on free atoms' orbitals, made orthogonal by Löwdin's method, and our own script averages over energy, so counts and shares are approximate.", "A shell's centre is the mean energy of the middle 80% of its filled states, over all its element's atoms, and its marks are the means around their 10% and 90% points. Its count includes its share of the bonds, so a formally empty shell has one too.", "What a shell has below the lowest energy that is counted, as in the 2s bands of N, O and F, is left out, so its count can be short.", "Energies are from the valence-band top, and states are counted down to −12 eV, or −17 for Rb 4p. A shell may have gaps between its marks, so its centre is a mean and needn't be a level. Weight in a distant band can pull a mark far out, and the centre too.", "The shares of the highest filled and the lowest empty state are means over any states that are degenerate with them. Those within 0.3 eV can differ, since a flatter band nearby can outweigh that state.", "These states are calculated without spin–orbit coupling, which would split Rb 4p."], "caution": "Some of these results are doubtful; see the notes after them.", "values": {"filled_shells": {"Rb 4p": {"electrons_per_atom": 6.0, "centre_eV": -10.99, "lower_mark_eV": -11.5, "upper_mark_eV": -10.6}, "O 2p": {"electrons_per_atom": 5.4, "centre_eV": -0.23, "lower_mark_eV": -0.4, "upper_mark_eV": -0.1}, "F 2p": {"electrons_per_atom": 5.8, "centre_eV": -4.06, "lower_mark_eV": -4.2, "upper_mark_eV": -4.0}}, "shares_within_0.3_eV_of_the_valence_band_top_percent": {"O 2p": 91, "the rest": 9}, "shares_within_0.3_eV_of_the_conduction_band_bottom_percent": {"O 2p": 8, "the rest": 92}, "shares_of_the_highest_filled_state_percent": {"O 2p": 93, "the rest": 7}, "shares_of_the_lowest_empty_state_percent": {"O 2p": 3, "the rest": 97}}, "structure": {"cell": {"a": 13.136, "b": 12.153, "c": 7.19, "beta": 97.46}, "sites": [["Rb", "8f", 0.1232, 0.0666, 0.1286], ["Rb", "8f", 0.1258, 0.2331, 0.5761], ["Rb", "8f", 0.1415, 0.4227, 0.1947], ["O", "8f", 0.2428, 0.4202, 0.5358], ["F", "4e", 0, 0.2522, 0.25], ["F", "4e", 0, 0.9049, 0.25]], "relaxed_in": "r²SCAN+rVV10", "starting_structure": "a calculated one from the Alexandria database"}, "ground_state": {"method": "r²SCAN+rVV10", "program": "our DFT code", "energy_above_hull_meV_per_atom": 74, "magnetic_order": "none"}, "notes_on_the_results": {"notes": ["The highest energy at which Rb 4p holds most of the states is −10.50 eV, and the next band begins 6.30 eV above that.", "The rest of the states lies in shells that aren't named, such as most elements' outer s, or in no orbital, as between the atoms. At the conduction-band bottom it is so large that the named shells are a poor description. Most metals' empty p shells aren't projected on, so their neighbours' counts and shares take in part of that weight.", "The remaining notes are on the crystal's structure and ground state.", "At its size, the gap in r²SCAN+rVV10 is typically 20 to 40% too narrow, by our tests, and can be under half the real one."]}, "run_times": {"this_property": ["Our DFT code, r²SCAN+rVV10 single point with density of states (20 atoms, 4×4×4 k-mesh, 392-point k-mesh for the density of states): 58 s on 16 vCPUs (Intel Xeon)."]}}